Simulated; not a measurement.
{"formula": "Y3Fe7Cu2", "space_group": "R-3m", "property": "electric field gradients and quadrupole couplings", "method": {"name": "r²SCAN", "program": "dft", "known_error": "In our tests on 74 crystals, none a known magnet or with a U, 83 quadrupole couplings lay typically 10% from the measured ones, but small ones can be far off, and in four salts with nearly degenerate d orbitals Fe's Mössbauer splittings were mostly 1.6 to 3 times too large."}, "notes": ["The gradients are for atoms at rest. Vzz is the tensor's principal value of largest size. A coupling is the size of eQVzz/h, for the isotope's tabulated quadrupole moment Q (Stone, IAEA, INDC(NDS)-0833, 2021). A site's number counts its element's sites in the structure's order.", "The gradients are those of the magnetic state, whose order, uneven filling of the orbitals or slight distortion can give a site a gradient or an asymmetry that the structure's symmetry forbids. Where it makes a site's atoms differ, the largest is given. An NQR line leaves out the hyperfine field of that order, which would split it.", "The remaining notes are on the crystal's structure and ground state.", "r²SCAN puts the magnetic metals Cr, Fe and Co too low in energy beside many of their compounds, so one that has been made can seem unstable, most of all where that element is among its competing phases.", "r²SCAN can give a metal moments that are too large, or that the real one lacks, and can choose the wrong order."], "caution": "Some of these results are doubtful; see the notes after them.", "structure": {"cell": {"a": 5.107, "c": 25.104}, "sites": [["Y", "3a", 0, 0, 0], ["Y", "6c", 0, 0, 0.1415], ["Fe", "3b", 0, 0, 0.5], ["Fe", "18h", 0.1686, 0.8314, 0.2505], ["Cu", "6c", 0, 0, 0.3321]], "relaxed_in": "r²SCAN", "starting_structure": "a calculated one from the Alexandria database"}, "values": {"sites": {"Y1": {"Vzz_1e21_V_per_m2": 1.96, "asymmetry": 0.0}, "Y2": {"Vzz_1e21_V_per_m2": -1.52, "asymmetry": 0.0}, "Fe1": {"Vzz_1e21_V_per_m2": -5.84, "asymmetry": 0.0}, "Fe2": {"Vzz_1e21_V_per_m2": -6.81, "asymmetry": 0.34}, "Cu": {"Vzz_1e21_V_per_m2": -5.44, "asymmetry": 0.0, "Vzz_axis": "along c", "isotope": "63Cu", "quadrupole_coupling_size_MHz": 28.9, "highest_NQR_line_MHz": 14.5}}}, "ground_state": {"method": "r²SCAN", "program": "dft", "energy_above_hull_meV_per_atom": 104, "magnetic_order": "ferromagnetic", "kind_of_order_is_decided_in_this_method": false}, "notes_on_the_results": {"notes": ["By Löwdin's projections, Cu's d orbitals hold 9.69 electrons, and dxy + dx²−y² − (dxz + dyz)/2 − dz² is +0.03, with z along the axis of Vzz. These counts move charge from anions to cations, so they compare only between sites with like neighbours, and to about 0.03 electron. A positive imbalance makes Vzz more positive, but uneven p orbitals, which aren't counted, often outweigh it.", "At Y1, Y2, Fe1 and Fe2, a coarser mesh of k-points may change the gradient by up to a quarter, or by 0.04 × 10²¹ V/m² where it is small.", "The remaining notes are on the crystal's structure and ground state.", "The magnetic order is undecided, since the lowest states are too close to rank with confidence."]}, "run_times": {"this_property": ["r²SCAN single point with electric field gradients, 2 runs (12 atoms, spin-polarised): 37 s (500 k-points) and 1.8 min (1,323 k-points) on 16 vCPUs (Intel Xeon).", "r²SCAN single point (12 atoms, 512 k-points, spin-polarised): 74 s on 16 vCPUs (Intel Xeon).", "Together these used 58 vCPU-minutes."]}}